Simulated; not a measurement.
{"formula": "SrAu2O4", "space_group": "I4_1/a", "property": "point defect", "of": {"defect": "N on O's site"}, "method": {"name": "r²SCAN supercell at one k-point, searched from several starting structures in PBEsol, corrected for its size, and set against HSE06's band edges", "program": "VASP 6.6.1, with our DFT code for the band edges and the permittivity, and pydefect 0.10.1 for the correction", "known_error": "Twenty-four acceptors' levels were 0.26 eV from measured ones on average, and mostly too deep; formation energies were 0.5 eV off for Schottky and Frenkel pairs, nearly all in halides, and a like calculation of neutral oxygen vacancies was 0.8 eV off."}, "notes": ["Charges from +1 to −1 were calculated, in a supercell of 70 atoms whose images lie 10.2 Å apart. There, at one mean-value k-point, away from Γ, VASP relaxed eight defect structures with PBEsol, and then, with r²SCAN, the best at each charge that the defect held. A relaxation stops, often at its first step in the second functional, once it is predicted to gain under 4 meV more in the first or 8 meV in the second, and that gain is counted. One that runs out of steps may have up to 50 meV left. The size correction (after Kumagai and Oba) uses a static permittivity of 8.9 to 10.8 by axis.", "The remaining notes are on the crystal's structure and ground state.", "In our tests on compounds of Rh, Ir, Pd, Pt or Au with oxygen or a halogen, the gap in r²SCAN was typically 30 to 50% narrower than HSE06's, which may itself be too wide.", "With spin–orbit coupling a gap in r²SCAN is usually too narrow, so it needn't be nearer the real one than the gap without."], "caution": "Some of these results are doubtful; see the notes after them.", "values": {"host_band_gap_eV": 3.25, "stable_charges": [1, 0, -1], "transition_levels": [{"charges": "+1/0", "above_valence_band_eV": 0.49, "below_conduction_band_eV": 2.76}, {"charges": "0/-1", "above_valence_band_eV": 2.56, "below_conduction_band_eV": 0.7}], "formation_energy_with_fermi_level_at_valence_band_top_eV": {"+1": 3.03, "0": 3.52, "-1": 6.08}, "formation_energy_with_fermi_level_in_mid_gap_eV": 3.52, "growth_for_these_energies": {"chemical_potentials_from_elements_at_0_K_eV": {"N": -1.03, "O": -0.88}, "in_equilibrium_with": ["elemental Au", "N₂ gas at 1000 K and 1 bar", "solid Sr₅Au₂O₈ from the Materials Project"]}, "unpaired_electrons": {"+1": 0, "0": 1, "-1": 0}, "capture_of_a_carrier": {"charge_before": -1, "captures": "hole", "zero_phonon_line_eV": 2.56, "relaxation_energy_eV": 0.3, "mean_phonon_energy_meV": 51, "huang_rhys_factor": 5.8, "classical_barrier_to_nonradiative_capture_eV": 4.33, "emission_peak_if_radiative_eV": 2.26, "emission_width_at_300_K_eV": 0.33}}, "structure": {"origin_choice": 2, "cell": {"a": 6.213, "c": 10.188}, "sites": [["Sr", "4a", 0, 0.25, 0.125], ["Au", "8d", 0, 0, 0.5], ["O", "16f", 0.151, 0.4692, 0.3268]], "relaxed_in": "r²SCAN", "starting_structure": "a measured one from the Crystallography Open Database"}, "ground_state": {"method": "r²SCAN", "program": "our DFT code", "energy_above_hull_meV_per_atom": 0, "magnetic_order": "none"}, "notes_on_the_results": {"notes": ["Aligned by the mean electrostatic potential, HSE06's valence-band top lies 0.92 eV below r²SCAN's, and its conduction-band bottom 0.43 eV above r²SCAN's, whose gap is 1.90 eV with the supercell's settings. These values leave out spin–orbit coupling, which narrows the ground state's gap by 0.11 eV. Unless it is said below, a deep level stays put while those edges move, so its depth changes by that edge's shift.", "At a charge of −1, it has 2 Au at 1.99 Å and 2 Sr at 2.59 Å, where O had 2 Au at 2.01 Å and 2 Sr at 2.61 to 2.64 Å. At a charge of 0, with one unpaired electron and 75% of the atoms' spin on one N, it has 2 Au at 1.96 Å and 2 Sr at 2.71 Å, where O had 2 Au at 2.01 Å and 2 Sr at 2.61 to 2.64 Å. At a charge of +1, it has 2 Au at 1.93 Å and 2 Sr at 2.75 Å, where O had 2 Au at 2.01 Å and 2 Sr at 2.61 to 2.64 Å.", "By these energies the crystal can't form from O₂ at 1000 K and 1 bar (−1.10 eV for O), so the growth that needs the least of that gas is taken, whether or not it is the best.", "At a charge of −1 the defect can capture a hole from the valence-band top, which frees 2.56 eV. The atoms then move, by 1.4 amu^½ Å in mass-weighted distance, and give 0.30 eV to phonons, so the emission peaks at 2.26 eV. Of that relaxation, 0.12 eV is the correction for the cell's size, mostly for the ions' polarisation beyond it. The motion and its forces are only those within the cell. By the forces that set off that motion, the phonons' mean energy is 51 meV, and so the Huang–Rhys factor is 5.8. That makes the band 0.29 eV wide at half its height in the cold, and 0.33 eV at 300 K. The two states' parabolas cross 4.3 eV up, which is the classical barrier to capture without light. Any error in HSE06's gap passes into these energies. Stiff modes rule the phonons' mean energy, so the Huang–Rhys factor is a lower bound. In our tests in GaN, this method's emission peaks were 0.15 to 0.9 eV too low.", "The level (+1/0) lies inside r²SCAN's own valence band, and would leave the gap if it moved with that edge to HSE06's. Only the nearest neighbours are listed, so longer bonds may be left out. HSE06 often makes so wide a gap too narrow, by a few tenths of an eV or, in the widest, by over 2 eV, so levels may lie further from one edge or both than is given, and one just inside the true gap may be missed. The edges' error also passes into the formation energies of charged states, and of those with a shallow or localised carrier."]}, "run_times": {"this_property": ["Our DFT code, r²SCAN single point (14 atoms, 4×4×4 k-mesh): 8 s on 4 vCPUs (AMD EPYC).", "Our DFT code, HSE06 single point with band energies (14 atoms, 4×4×4 k-mesh, bands at 2 k-points): 44 s on 16 vCPUs (AMD EPYC).", "Our DFT code, r²SCAN single point with band energies (14 atoms, 5×5×5 k-mesh, bands at 4 k-points): 10 s on 4 vCPUs (AMD EPYC).", "Our DFT code, r²SCAN DFPT Γ-point phonons, permittivity and Born charges with their ground state (14 atoms, 75 k-points, further k-points of its own for the field's response): 20 s on 16 vCPUs (AMD EPYC).", "pydefect, finite-size charge corrections, 9 runs: 2 to 3 s each on 4 vCPUs (AMD EPYC), summing to 19 s.", "Its runs, timed or not, include those on the perfect crystal, and any on an element, but not those behind its hull of competing phases."]}}